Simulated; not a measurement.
{"formula": "Tl3BS3", "space_group": "P2_1/m", "property": "point defect", "of": {"defect": "S on B's site"}, "method": {"name": "r²SCAN supercell at one k-point, searched from several starting structures in PBEsol, corrected for its size, and set against HSE06's band edges", "program": "VASP 6.6.1, with our DFT code for the band edges and the permittivity, and pydefect 0.10.1 for the correction"}, "notes": ["Charges from +3 to −1 were calculated, in a supercell of 56 atoms whose images lie 11.9 Å apart. There, at one mean-value k-point, away from Γ, VASP relaxed 17 defect structures with PBEsol, and then, with r²SCAN, the best at each charge that the defect held. A relaxation stops, often at its first step in the second functional, once it is predicted to gain under 4 meV more in the first or 8 meV in the second, and that gain is counted. One that runs out of steps may have up to 50 meV left. The size correction (after Kumagai and Oba) uses a static permittivity of 22 to 26 by axis.", "The remaining notes are on the crystal's structure and ground state.", "The gap in r²SCAN is typically 20 to 30% too narrow, by our tests.", "With spin–orbit coupling a gap in r²SCAN is usually too narrow, so it needn't be nearer the real one than the gap without."], "caution": "Some of these results are doubtful; see the notes after them.", "structure": {"cell": {"a": 5.581, "b": 9.807, "c": 6.716, "beta": 97.71}, "sites": [["Tl", "2e", 0.1675, 0.25, 0.0168], ["Tl", "4f", 0.2772, 0.5517, 0.6728], ["B", "2e", 0.6102, 0.25, 0.7393], ["S", "2e", 0.3252, 0.25, 0.5713], ["S", "4f", 0.2497, 0.5881, 0.178]], "relaxed_in": "r²SCAN", "starting_structure": "a measured one from the Crystallography Open Database"}, "values": {"host_band_gap_eV": 1.76, "stable_charges": [1, -1], "transition_levels": [{"charges": "+1/-1", "above_valence_band_eV": 0.91, "below_conduction_band_eV": 0.85}], "formation_energy_with_fermi_level_at_valence_band_top_eV": {"+3": 0.85, "+1": -0.14, "0": 0.92, "-1": 1.69}, "formation_energy_with_fermi_level_in_mid_gap_eV": 0.74, "growth_for_these_energies": {"favours_the_defect": "most", "chemical_potentials_from_elements_at_0_K_eV": {"S": -0.02, "B": -1.63}, "in_equilibrium_with": ["solid Tl₄S₃ from the Materials Project", "solid Tl₂S₅ from the Materials Project"]}, "opposite_growth": {"chemical_potentials_from_elements_at_0_K_eV": {"S": -0.94, "B": -0.28}, "in_equilibrium_with": ["solid Tl₂S from the Materials Project", "solid Tl₄B₉S₉ (structure by analogy)"], "adds_to_formation_energy_eV": 2.26}, "capture_of_a_carrier": {"charge_before": 0, "captures": "electron", "zero_phonon_line_eV": 0.99, "relaxation_energy_eV": 0.38, "mean_phonon_energy_meV": 28, "huang_rhys_factor": null, "classical_barrier_to_nonradiative_capture_eV": 0.25, "emission_peak_if_radiative_eV": 0.61, "emission_width_at_300_K_eV": 0.35}}, "ground_state": {"method": "r²SCAN", "program": "our DFT code", "energy_above_hull_meV_per_atom": 0, "magnetic_order": "none"}, "notes_on_the_results": {"notes": ["Aligned by the mean electrostatic potential, HSE06's valence-band top lies 0.18 eV below r²SCAN's, and its conduction-band bottom 0.07 eV above r²SCAN's, whose gap is 1.52 eV with the supercell's settings. These values leave out spin–orbit coupling, which narrows the ground state's gap by 0.13 eV. Unless it is said below, a deep level stays put while those edges move, so its depth changes by that edge's shift.", "The level (+1/−1) takes more than one electron at once (negative U), and there the charge 0 lies 0.15 eV higher.", "At a charge of +1, it has 3 S at 2.04 Å, where B had 3 S at 1.82 Å, and lies 0.6 Å off the site. At a charge of −1, it has 2 S at 2.07 Å, where B had 3 S at 1.82 Å (of which 1 S is now 3.01 Å away), and lies 0.5 Å off the site, and 2 S atoms have moved 0.9 to 1.0 Å away from the defect's site.", "At a charge of 0 the defect can capture an electron from the conduction-band bottom, which frees 0.99 eV. The atoms then move, by 16.4 amu^½ Å in mass-weighted distance, and give 0.38 eV to phonons, so the emission peaks at 0.61 eV. Of that relaxation, 0.15 eV is the correction for the cell's size, mostly for the ions' polarisation beyond it. The motion and its forces are only those within the cell. By the forces that set off that motion, the phonons' mean energy is 28 meV, and so the Huang–Rhys factor is 13. That makes the band 0.25 eV wide at half its height in the cold, and 0.35 eV at 300 K. The two states' parabolas cross 0.25 eV up, which is the classical barrier to capture without light. Any error in HSE06's gap passes into these energies. This capture is at the level (0/−1), 0.76 eV above the valence-band top and 0.99 eV below the conduction-band bottom. That isn't among the levels above, since the state at a charge of 0 misses being stable by 0.15 eV where it comes nearest. In that state, with one unpaired electron and 58% of the atoms' spin on two S, it has 2 S at 2.01 Å, where B had 3 S at 1.82 Å (of which 1 S is now 2.88 Å away), and lies 0.9 Å off the site. Stiff modes rule the phonons' mean energy, and far softer ones the atoms' motion, so that Huang–Rhys factor can't be trusted. In our tests in GaN, this method's emission peaks were 0.15 to 0.9 eV too low.", "With the Fermi level less than 0.14 eV above the valence-band top, or less than 0.07 eV below the conduction-band bottom, its energy is below zero, so it would form until it had pushed the Fermi level back.", "At a charge of +3, where it isn't stable, the last carriers may be the band's own, which only so small a cell holds near the defect. Only the nearest neighbours are listed, so longer bonds may be left out."], "on_the_method": {"known_error": "This sort of defect wasn't checked systematically, but donors' levels deeper than 0.1 eV were 0.4 eV from measured ones on average, and anion vacancies' 0.6 eV; formation energies were 0.5 eV off for Schottky and Frenkel pairs, nearly all in halides, and a like calculation of neutral oxygen vacancies was 0.8 eV off."}}, "run_times": {"this_property": ["Our DFT code, r²SCAN single point (14 atoms, 36 k-points): 4 s on 4 vCPUs (AMD EPYC).", "Our DFT code, r²SCAN single point (14 atoms, 120 k-points): 9 s on 16 vCPUs (Intel Xeon).", "Our DFT code, HSE06 single point with band energies (14 atoms, 32 k-points, bands at 6 k-points): 3.9 min on 16 vCPUs (Intel Xeon).", "Our DFT code, r²SCAN single point with band energies (14 atoms, 72 k-points, bands at 4 k-points): 10 s on 4 vCPUs (AMD EPYC).", "Our DFT code, r²SCAN DFPT Γ-point phonons, permittivity and Born charges with their ground state (14 atoms, 40 k-points, further k-points of its own for the field's response): 85 s on 16 vCPUs (AMD EPYC).", "Our DFT code, r²SCAN DFPT Γ-point phonons with their ground state (14 atoms, 168 k-points): 70 s on 16 vCPUs (AMD EPYC).", "pydefect, finite-size charge corrections, 19 runs: 1 to 3 s each on 4 vCPUs (AMD EPYC), summing to 44 s.", "Its runs, timed or not, include those on the perfect crystal, and any on an element, but not those behind its hull of competing phases."]}}